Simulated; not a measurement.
{"formula": "CaCuP2O7", "space_group": "P2_1/c", "property": "the electronic and static permittivities, Born charges and optical vibrations at Γ", "method": {"name": "the dielectric response, starting from the crystal as relaxed in r²SCAN", "program": "our DFT code", "run_in": "r²SCAN, with HSE06's ε∞", "as_run": ["Our DFT code calculated the vibrations at Γ and the Born charges in r²SCAN, from the forces and the Berry phases with atoms moved, for the relaxed crystal, in its magnetic order. Perturbation theory here doesn't take that functional with spin, so the electronic permittivity is HSE06's, on the same structure. In our tests HSE06's electronic permittivity was 5% below the measured one in MnO, and 7 to 25% below PBEsol+U's in four oxides."], "by_quantity": ["birefringence: HSE06, on the structure from r²SCAN, of the electrons alone, at long wavelengths; in size", "electronic permittivity: HSE06, on the structure from r²SCAN", "refractive index: HSE06, on the structure from r²SCAN, of the electrons alone, at long wavelengths"], "in_general": "Perturbation theory gives the electronic permittivity and, except in most magnets, the Born charges. Where it can't take the ground state's functional, another stands in. Harmonic vibrations give the ions' part. Against measurements, r²SCAN's electronic permittivity was typically 5% off (HSE06's 2%), at worst 31% high or 66% low, and the top frequency 3%. Across 120 crystals, r²SCAN's static permittivity was typically 4% off below 20, and 21% above. Our DFT code gives the electrons' response and force constants. A repeat uses VASP. Our own scripts take slopes where runs give only forces or Berry phases, impose symmetry and sum rules, find the modes, and apply Gonze and Lee's formulas."}, "notes": ["Our DFT code calculated the vibrations at Γ and the Born charges in r²SCAN, from the forces and the Berry phases with atoms moved, for the relaxed crystal, in its magnetic order. Perturbation theory here doesn't take that functional with spin, so the electronic permittivity is HSE06's, on the same structure. In our tests HSE06's electronic permittivity was 5% below the measured one in MnO, and 7 to 25% below PBEsol+U's in four oxides."], "values": {"electronic_permittivity": "2.83 (in HSE06, on the structure from r²SCAN)", "static_permittivity": 7.7, "refractive_index": "1.683 (in HSE06, on the structure from r²SCAN)", "birefringence": "0.059 (in HSE06, on the structure from r²SCAN)", "lowest_optical_vibration_at_Γ_in_cm⁻¹": "79 (in r²SCAN)", "highest_vibration_at_Γ_without_the_longitudinal_shift_in_cm⁻¹": "1200 (in r²SCAN)", "highest_vibration_at_Γ_with_the_longitudinal_shift_in_cm⁻¹": 1217}, "structure": {"cell": {"a": 5.233, "b": 8.035, "c": 13.256, "beta": 111.72}, "sites": [["Ca", "4e", 0.0126, 0.1786, 0.2242], ["Cu", "4e", 0.3163, 0.64, 0.6109], ["P", "4e", 0.3265, 0.2011, 0.0148], ["P", "4e", 0.4108, 0.0277, 0.6643], ["O", "4e", 0.1158, 0.1851, 0.9018], ["O", "4e", 0.1782, 0.0434, 0.7054], ["O", "4e", 0.2517, 0.1021, 0.0995], ["O", "4e", 0.3108, 0.1059, 0.5455], ["O", "4e", 0.3303, 0.6229, 0.7657], ["O", "4e", 0.3738, 0.6653, 0.4716], ["O", "4e", 0.498, 0.6496, 0.1547]], "relaxed_in": "r²SCAN", "starting_structure": "a measured one from the Crystallography Open Database"}, "notes_on_the_results": {"notes": ["Electronic permittivity ε∞, with the ions held: 2.90 along b, and from 2.70 to 2.89 in the plane of a and c, with a mean of 2.83. Well below the gap and above the vibrations, the mean gives a refractive index of 1.683, and the birefringence is 0.059.", "Born charges in e, as means over directions, with their range over an element's sites: Ca +2.57, Cu +2.06, P +3.62 to +3.69, O −1.84 to −1.63.", "Static permittivity, with the ions free and the cell held: 7.88 along b, and from 7.13 to 7.94 in the plane of a and c, with a mean of 7.65. Of the 4.82 that the ions add to the mean, 1.02 comes from the vibration at 181 cm⁻¹ (kinetic energy 52% Ca, 32% O and 10% Cu). The lowest vibration that adds 0.1 or more is at 116 cm⁻¹ (44% Ca, 41% O and 11% Cu), and adds 0.21. The polar vibrations' mean frequency, weighted by what each adds and taken over inverse squares, is 210 cm⁻¹.", "Optical vibrations at Γ, without the longitudinal shift, run from 79 to 1200 cm⁻¹, and number 129. The lowest one's kinetic energy is 38% O, 24% Cu, 19% Ca and 18% P, and the highest one's 57% O and 43% P. With the field that a long polar wave brings, the highest frequency in any direction is 1217 cm⁻¹.", "For comparison, the crystal was relaxed again and calculated wholly in PBEsol, with a U of 7 eV on Cu. Its volume there is the same. That gives a mean electronic permittivity of 3.25 and a static one of 8.44, with the lowest vibration at 78 cm⁻¹."]}, "run_times": {"this_calculation": ["Our DFT code, r²SCAN finite-difference Γ-point phonons with their ground state (44 atoms, 30 k-points, spin-polarised): 1.9 h on 16 vCPUs (AMD EPYC).", "Our DFT code, r²SCAN single point with Berry-phase polarisation, 67 runs (44 atoms, 72 k-points, spin-polarised): 3.1 to 16 min each on 16 vCPUs, summing to 7.6 h.", "Our DFT code, HSE06 single point (44 atoms, 12 k-points, spin-polarised): 61 s on 16 vCPUs (AMD EPYC).", "Our DFT code, HSE06 DFPT permittivity and Born charges with their ground state (44 atoms, 12 k-points, spin-polarised): 27 min on 32 vCPUs (AMD EPYC).", "Our DFT code, PBEsol+U single point, 3 runs (44 atoms, spin-polarised): from 14 s (24 k-points) to 94 s (72 k-points) on 16 vCPUs (Intel Xeon), summing to 2.2 min.", "Our DFT code, PBEsol+U search for the lowest filling of the orbitals (44 atoms, 6 k-points, spin-polarised, light settings): 41 s on 4 vCPUs (AMD EPYC).", "Our DFT code, PBEsol+U relaxation (44 atoms, 24 k-points, spin-polarised, 8 steps): 31 s on 16 vCPUs (AMD EPYC).", "Our DFT code, PBEsol+U single point with band energies, 3 runs (44 atoms, 72 k-points, spin-polarised): from 51 s (bands at 15 k-points) to 1.9 min (bands at 79 k-points) on 16 vCPUs (Intel Xeon), summing to 3.7 min.", "Our DFT code, PBEsol+U DFPT Γ-point phonons, permittivity and Born charges with their ground state (44 atoms, 30 k-points, 48-point k-mesh for the field's response in a reduced basis, spin-polarised): 5.0 h on 16 vCPUs (Intel Xeon).", "Together these used 248 vCPU-hours."]}}